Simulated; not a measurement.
{"formula": "TaNbGa2", "space_group": "Pmc2_1", "property": "electric field gradients and quadrupole couplings", "method": {"name": "r²SCAN", "program": "dft", "known_error": "In our tests on 74 crystals, 83 quadrupole couplings of various elements lay typically 10% from the measured ones, and within 25% four times in five, though small ones can be far off."}, "notes": ["The gradients are for atoms at rest. Vzz is the tensor's principal value of largest size. A coupling is the size of eQVzz/h, for the isotope's tabulated quadrupole moment Q (Stone, IAEA, INDC(NDS)-0833, 2021). A site's number counts its element's sites in the structure's order.", "Spin–orbit coupling is left out, which can move the gradients at and beside Ta. In our tests it moved some heavy elements' by next to nothing, and Bi's in Bi₂Se₃ by over half."], "caution": "Some of these results are doubtful; see the notes after them.", "structure": {"cell": {"a": 3.73, "b": 5.237, "c": 6.71}, "sites": [["Ta", "2a", 0, 0.1292, 0], ["Nb", "2b", 0.5, 0.3699, 0.3334], ["Ga", "2a", 0, 0.3901, 0.6177], ["Ga", "2b", 0.5, 0.1106, 0.7154]], "relaxed_in": "r²SCAN", "starting_structure": "a calculated one from the Alexandria database"}, "values": {"sites": {"Ta": {"Vzz_1e21_V_per_m2": -6.53, "asymmetry": 0.94, "isotope": "181Ta", "quadrupole_coupling_size_MHz": 500, "highest_NQR_line_MHz": 97.1}, "Nb": {"Vzz_1e21_V_per_m2": -2.83, "asymmetry": 0.8, "isotope": "93Nb", "quadrupole_coupling_size_MHz": 21.9, "highest_NQR_line_MHz": 3.46}, "Ga1": {"Vzz_1e21_V_per_m2": -2.59, "asymmetry": 0.02, "Vzz_axis": "at 70° to its shortest bond (to Ga)", "isotope": "69Ga", "quadrupole_coupling_size_MHz": 10.7, "highest_NQR_line_MHz": 5.35}, "Ga2": {"Vzz_1e21_V_per_m2": -2.45, "asymmetry": 0.27, "Vzz_axis": "at 75° to its shortest bond (to Ga)", "isotope": "69Ga", "quadrupole_coupling_size_MHz": 10.1, "highest_NQR_line_MHz": 5.12}}}, "ground_state": {"method": "r²SCAN", "program": "dft", "energy_above_hull_meV_per_atom": 70, "magnetic_order": "none"}, "notes_on_the_results": {"notes": ["By Löwdin's projections, Ga1's p orbital along the axis of Vzz holds 0.87 electrons, and the two across it 0.79 each on average; Ga2's p orbital along the axis of Vzz holds 0.88 electrons, and the two across it 0.80 each on average. These counts move charge from anions to cations, so they compare only between sites with like neighbours, and to about 0.03 electron. In our tests an imbalance of under 0.2 electron followed the gradient poorly.", "At Ta and Nb, a coarser mesh of k-points may change the gradient by up to a quarter, or by 0.04 × 10²¹ V/m² where it is small.", "Where the asymmetry is near 1, Vzz's sign and axis say little."]}, "run_times": {"this_property": ["r²SCAN single point with electric field gradients, 2 runs (8 atoms): 16 s (1,386 k-points) and 26 s (2,970 k-points) on 16 vCPUs (AMD EPYC).", "r²SCAN single point (8 atoms, 660 k-points): 60 s on 4 vCPUs (Intel Xeon).", "Together these used 15 vCPU-minutes."]}}